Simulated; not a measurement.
{"formula": "CuInZrS3", "space_group": "Cmcm", "property": "effective masses", "method": {"name": "r²SCAN without spin–orbit coupling or phonons, as the bare bands' conductivity masses, averaged over each edge's carriers at 300 K", "program": "The DFT code and BoltzTraP2 26.3.1", "known_error": "In our tests against HSE06 with spin–orbit coupling, r²SCAN's mean masses were 8% off for the electrons of 12 semiconductors and 13% off for the holes of nine, which were mostly too light."}, "notes": ["A carrier's mass is the harmonic mean over directions.", "The distance to the next band is the least at one k-point, among the states within 0.1 eV of the edge.", "The remaining notes are on the crystal's structure and ground state.", "r²SCAN puts Cu's and Ag's filled d levels too high, so such a compound's gap is typically 0.6 to 1.1 eV too narrow, and can close."], "values": {"electron_mass_mₑ": 0.78, "electron_masses_by_direction_mₑ": {"along a": 0.33, "along c": 1.6, "along b": 4.7}, "electron_density_of_states_mass_mₑ": 1.3, "effective_density_of_conduction_states_at_300_K_per_cm3": 3.5e+19, "conduction_bottom_at": "Γ", "distance_to_the_next_conduction_band_eV": 0.01, "hole_mass_mₑ": 0.52, "hole_masses_by_direction_mₑ": {"along b": 0.4, "along c": 0.42, "along a": 1.2}, "hole_density_of_states_mass_mₑ": 0.75, "effective_density_of_valence_states_at_300_K_per_cm3": 1.6e+19, "valence_top_at": "Γ", "distance_to_the_next_valence_band_eV": 0.16}, "structure": {"cell": {"a": 3.707, "b": 13.98, "c": 9.779}, "sites": [["Cu", "4c", 0, 0.4616, 0.25], ["In", "4c", 0, 0.74, 0.25], ["Zr", "4a", 0, 0, 0], ["S", "4c", 0, 0.0631, 0.25], ["S", "8f", 0, 0.3756, 0.0522]], "relaxed_in": "r²SCAN", "starting_structure": "a calculated one from the Alexandria database"}, "ground_state": {"method": "r²SCAN", "program": "dft", "energy_above_hull_meV_per_atom": 25, "magnetic_order": "none"}, "run_times": {"this_property": ["r²SCAN single point with band energies, 6 runs (12 atoms, 120 k-points): from 9 s (bands at 54 k-points) to 15 s (bands at 320 k-points) on 16 vCPUs (AMD EPYC), summing to 75 s.", "BoltzTraP2, band interpolation and Boltzmann transport (12 atoms, 5 bands, 706 irreducible k-points): 26 s on 4 vCPUs (AMD EPYC).", "Together these used 22 vCPU-minutes."]}}